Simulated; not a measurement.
{"formula": "Cr7Al45", "space_group": "C2/m", "property": "surface energy and work function", "of": {"face": "(0 0 1)", "terminations": ["3 Al, with Cr at 0.09 Å beneath it as cut", "Al, with 2 Al at 0.21 Å and 2 Al at 0.35 Å beneath it as cut"]}, "method": {"name": "r²SCAN on a slab", "program": "dft", "known_error": "In our r²SCAN tests on four faces of Fe and Ni, work functions were 0.25 to 1.0 eV too low, and Fe's mean surface energy matched measurement; other magnets' are untested."}, "notes": ["The slab was started in the crystal's magnetic order, and no other was tried at the face.", "The surface stress is rough: in our test on one face of a metal, it went from 0.8 to 1.9 N/m with the mesh and the thickness.", "The moments are sizes, for each element's outermost atoms, however deep those lie. Each is within a sphere whose radius is about 0.4 of its atom's shortest bond, so a change in that bond at the face changes the value by that alone.", "The cut breaks 41.7 Al–Al (2.65 to 2.95 Å) and 6.5 Cr–Al (2.55 to 2.83 Å) bonds per nm², for the two new faces together.", "The slab's two sides differ, so its energy and stress are their means, and any pair of numbers is in the order of the terminations.", "The slab is bare and stoichiometric. A learned potential (PET-OMat) chose its cut and starting positions, from which r²SCAN relaxed it, with its middle held. A reconstruction may have been missed, and no other thickness was tried.", "The remaining notes are on the crystal's structure and ground state.", "r²SCAN puts the magnetic metals Cr, Fe and Co too low in energy beside many of their compounds, so one that has been made can seem unstable, most of all where that element is among its competing phases.", "r²SCAN can give a metal moments that are too large, or that the real one lacks, and can choose the wrong order."], "caution": "Some of these results are doubtful; see the notes after them.", "values": {"mean_surface_energy_J_per_m2": 1.36, "work_function_eV": [4.52, 4.17], "mean_tensile_surface_stress_averaged_over_directions_N_per_m": 1.6, "outer_atoms_move_out_from_slab_middle_A": [{"Al": 0.11}, {"Al": 0.08}], "moment_within_spheres_of_topmost_atoms_μB": [{"Cr": 3.01}, {"Cr": 2.34}], "their_moment_within_spheres_in_the_crystal_μB": [{"Cr": 1.18}, {"Cr": 0.95}]}, "structure": {"cell": {"a": 20.454, "b": 7.501, "c": 10.857, "beta": 107.5}, "sites": [["Cr", "2a", 0, 0, 0], ["Cr", "4i", 0.2506, 0, 0.2395], ["Cr", "8j", 0.085, 0.3275, 0.4176], ["Al", "2d", 0, 0.5, 0.5], ["Al", "4i", 0.0806, 0, 0.4406], ["Al", "4i", 0.0893, 0, 0.8453], ["Al", "4i", 0.1287, 0, 0.1131], ["Al", "4i", 0.2243, 0, 0.992], ["Al", "4i", 0.292, 0, 0.5136], ["Al", "4i", 0.3741, 0, 0.3668], ["Al", "4i", 0.3851, 0, 0.7718], ["Al", "4i", 0.4775, 0, 0.243], ["Al", "8j", 0.0362, 0.1882, 0.2055], ["Al", "8j", 0.0455, 0.1963, 0.6222], ["Al", "8j", 0.0689, 0.3162, 0.9906], ["Al", "8j", 0.1646, 0.3068, 0.8534], ["Al", "8j", 0.1812, 0.187, 0.3543], ["Al", "8j", 0.1899, 0.1869, 0.6177], ["Al", "8j", 0.2066, 0.3118, 0.1339]], "relaxed_in": "r²SCAN", "starting_structure": "a calculated one from the Materials Project", "slab": {"atoms": 104, "thickness_A": 10.4, "surface_cell": {"a": 7.5, "b": 20.45, "gamma": 90.0}}}, "ground_state": {"method": "r²SCAN", "program": "dft", "energy_above_hull_meV_per_atom": 20, "magnetic_order": "antiferromagnetic"}, "notes_on_the_results": {"notes": ["Another cut of this face gives 1.4 J/m².", "Another cut of this face, which the learned potential puts about as low or lower, wasn't calculated to the end or failed a check."]}, "run_times": {"this_property": ["The learned potential PET-OMat, first guess at the structure, which DFT may not use (104 atoms): 8 s on 4 vCPUs (AMD EPYC).", "The learned potential PET-OMat, screening and relaxations of candidate slabs, 6 runs: from 8 s (at most 96 atoms) to 2.2 min (at most 200 atoms, 3 faces) on 16 vCPUs, summing to 5.5 min.", "r²SCAN relaxation in a fixed cell, 6 runs (104 atoms, spin-polarised, cell with vacuum): from 38 min (10 k-points, 4 steps) to 1.9 h (20 k-points, 5 steps) on 16 vCPUs, summing to 6.8 h.", "r²SCAN relaxation in a fixed cell (104 atoms, 20 k-points, spin-polarised, cell with vacuum, 6 steps): 6.6 h on 32 vCPUs (AMD EPYC).", "r²SCAN single point, 6 runs (104 atoms, spin-polarised, cell with vacuum): from 31 min (24 k-points) to 54 min (40 k-points) on 16 vCPUs (AMD EPYC), summing to 4.0 h.", "r²SCAN single point, 4 runs (104 atoms, spin-polarised): from 26 min (168 k-points) to 75 min (40 k-points, cell with vacuum) on 32 vCPUs (AMD EPYC), summing to 2.7 h.", "r²SCAN relaxation in a fixed cell, with its SCF unconverged (104 atoms, 20 k-points, spin-polarised, cell with vacuum, 2 steps): 1.8 h on 16 vCPUs (AMD EPYC).", "Together these used 499 vCPU-hours.", "These runs were for 7 cuts of its faces together."]}}